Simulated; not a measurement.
{"material": "Pt in Ru", "family": "solutes and basal stacking faults in ruthenium and titanium", "design": {"metal": "Ru", "solute": "Pt"}, "subject": "A solute's effect on the basal stacking fault I₂ of an hcp metal", "method": "The DFT code: r²SCAN with PAW at 420 eV and Gaussian smearing of 0.2 eV, extrapolated to none. Periodic stacks of six basal layers of four atoms, with and without the intrinsic fault I₂, have their atoms relaxed in a fixed cell, on a mesh of 17×17×6 k-points in Ru and 15×15×6 in Ti. A solute's volume comes from the stress in a crystal of 96 atoms, which the learned potential PET-OMat (for Ru) or PET-MAD (for Ti) relaxes first. V, Cr, Mn, Fe and Co are given a starting spin. If that potential finds that a rattle lowers any stack with the solute, all four start from its rattled minima, on a coarser mesh.", "check_against_measurements": {"summary": "No measured slope was found for any hcp metal, so the checks are on others. Five solutes' slopes in Cu and Ag were off by 60% of their size, and the ratio between two pure fcc metals' faults by about 30%. A sixth slope, of Mg in Al (Kritzinger 1967), whose measured change is within its own error, was missed by 36 mJ/m² for each at.%. The one hcp metal with a measured fault, Co, came out with the wrong sign (−75 mJ/m², against 27, Korner 1983), and so isn't offered.", "properties": {"slope of the stacking-fault energy": {"bar": "unchecked", "least_change_taken_as_resolved": "20 mJ/m² per at.%"}}}, "limits": "All is at 0 K. The solute takes the place of a metal atom and lies at random, so it doesn't gather at the fault, and whether it would dissolve or precipitate isn't tested. Each solute has six images of itself two bond lengths away in its layer, with their spins parallel, and the slope is that between 0 and 4.2 at.%. A solute with spin starts from one state in each cell, and no lower one is sought.", "values": [{"property": "volume that one dissolved atom adds", "value": 1.634, "unit": "Å³"}, {"property": "stacking-fault energy of the pure metal", "value": 702.062, "unit": "mJ/m²"}, {"property": "slope of the stacking-fault energy", "value": -18.966, "unit": "mJ/m² per at.%"}], "report": "Ru is hcp here, with a = 2.704 Å, c = 4.262 Å and a bulk modulus of 339 GPa.\nIn the grain, Pt (in place of one Ru, 12 neighbours at 2.67–2.72 Å and the next at 3.78) changes the volume by +1.63 Å³, or +12% of one Ru atom's. The learned potential PET-OMat relaxed that cell, and r²SCAN relaxed it further.\nAt 0 K, the intrinsic stacking fault of pure Ru costs 702.1 mJ/m². With Pt as a quarter of the first, second or third layer from the fault, it costs 488.6, 664.7 or 715.9. Their mean, 623.0, stands for a random solution of 4.2 at.%, at that solution's own volume, so each at.% changes the fault's energy by -18.97 mJ/m².", "cells": [{"cell": "clean grain", "k_mesh": [5, 5, 5], "energy_eV": -565507.420461315, "stress_GPa": [[-0.1759, 0.0, -0.0], [0.0, -0.1759, -0.0], [-0.0, -0.0, -0.1115]], "total_site_moment_bohr_magnetons": 0.0, "start_made_by": "the ideal lattice", "start_angstrom": {"symbols": ["Ru", "Ru", "Ru", "Ru", "Ru", "Ru", "Ru", "Ru", "Ru", "Ru", "Ru", "Ru", "Ru", "Ru", "Ru", "Ru", "Ru", "Ru", "Ru", "Ru", "Ru", "Ru", "Ru", "Ru", "Ru", "Ru", "Ru", "Ru", "Ru", "Ru", "Ru", "Ru", "Ru", "Ru", "Ru", "Ru", "Ru", "Ru", "Ru", "Ru", "Ru", "Ru", "Ru", "Ru", "Ru", "Ru", "Ru", "Ru", "Ru", "Ru", "Ru", "Ru", "Ru", "Ru", "Ru", "Ru", "Ru", "Ru", "Ru", "Ru", "Ru", "Ru", "Ru", "Ru", "Ru", "Ru", "Ru", "Ru", "Ru", "Ru", "Ru", "Ru", "Ru", "Ru", "Ru", "Ru", "Ru", "Ru", "Ru", "Ru", "Ru", "Ru", "Ru", "Ru", "Ru", "Ru", "Ru", "Ru", "Ru", "Ru", "Ru", "Ru", "Ru", "Ru", "Ru", "Ru"], "cell": [[10.8148, 0.0, 0.0], [-5.4074, 9.365892, 0.0], [0.0, 0.0, 12.7848]], "positions": [[0.0, 0.0, 0.0], [0.0, 1.560982, 2.1308], [0.0, 0.0, 4.2616], [0.0, 1.560982, 6.3924], [0.0, 0.0, 8.5232], [0.0, 1.560982, 10.654], [-1.35185, 2.341473, 0.0], [-1.35185, 3.902455, 2.1308], [-1.35185, 2.341473, 4.2616], [-1.35185, 3.902455, 6.3924], [-1.35185, 2.341473, 8.5232], [-1.35185, 3.902455, 10.654], [-2.7037, 4.682946, 0.0], [-2.7037, 6.243928, 2.1308], [-2.7037, 4.682946, 4.2616], [-2.7037, 6.243928, 6.3924], [-2.7037, 4.682946, 8.5232], [-2.7037, 6.243928, 10.654], [-4.05555, 7.024419, 0.0], [-4.05555, 8.585401, 2.1308], [-4.05555, 7.024419, 4.2616], [-4.05555, 8.585401, 6.3924], [-4.05555, 7.024419, 8.5232], [-4.05555, 8.585401, 10.654], [2.7037, 0.0, 0.0], [2.7037, 1.560982, 2.1308], [2.7037, 0.0, 4.2616], [2.7037, 1.560982, 6.3924], [2.7037, 0.0, 8.5232], [2.7037, 1.560982, 10.654], [1.35185, 2.341473, 0.0], [1.35185, 3.902455, 2.1308], [1.35185, 2.341473, 4.2616], [1.35185, 3.902455, 6.3924], [1.35185, 2.341473, 8.5232], [1.35185, 3.902455, 10.654], [0.0, 4.682946, 0.0], [0.0, 6.243928, 2.1308], [0.0, 4.682946, 4.2616], [0.0, 6.243928, 6.3924], [0.0, 4.682946, 8.5232], [0.0, 6.243928, 10.654], [-1.35185, 7.024419, 0.0], [-1.35185, 8.585401, 2.1308], [-1.35185, 7.024419, 4.2616], [-1.35185, 8.585401, 6.3924], [-1.35185, 7.024419, 8.5232], [-1.35185, 8.585401, 10.654], [5.4074, 0.0, 0.0], [5.4074, 1.560982, 2.1308], [5.4074, 0.0, 4.2616], [5.4074, 1.560982, 6.3924], [5.4074, 0.0, 8.5232], [5.4074, 1.560982, 10.654], [4.05555, 2.341473, 0.0], [4.05555, 3.902455, 2.1308], [4.05555, 2.341473, 4.2616], [4.05555, 3.902455, 6.3924], [4.05555, 2.341473, 8.5232], [4.05555, 3.902455, 10.654], [2.7037, 4.682946, 0.0], [2.7037, 6.243928, 2.1308], [2.7037, 4.682946, 4.2616], [2.7037, 6.243928, 6.3924], [2.7037, 4.682946, 8.5232], [2.7037, 6.243928, 10.654], [1.35185, 7.024419, 0.0], [1.35185, 8.585401, 2.1308], [1.35185, 7.024419, 4.2616], [1.35185, 8.585401, 6.3924], [1.35185, 7.024419, 8.5232], [1.35185, 8.585401, 10.654], [8.1111, 0.0, 0.0], [8.1111, 1.560982, 2.1308], [8.1111, 0.0, 4.2616], [8.1111, 1.560982, 6.3924], [8.1111, 0.0, 8.5232], [8.1111, 1.560982, 10.654], [6.75925, 2.341473, 0.0], [6.75925, 3.902455, 2.1308], [6.75925, 2.341473, 4.2616], [6.75925, 3.902455, 6.3924], [6.75925, 2.341473, 8.5232], [6.75925, 3.902455, 10.654], [5.4074, 4.682946, 0.0], [5.4074, 6.243928, 2.1308], [5.4074, 4.682946, 4.2616], [5.4074, 6.243928, 6.3924], [5.4074, 4.682946, 8.5232], [5.4074, 6.243928, 10.654], [4.05555, 7.024419, 0.0], [4.05555, 8.585401, 2.1308], [4.05555, 7.024419, 4.2616], [4.05555, 8.585401, 6.3924], [4.05555, 7.024419, 8.5232], [4.05555, 8.585401, 10.654]]}, "relaxed_by_dft_angstrom": {"symbols": ["Ru", "Ru", "Ru", "Ru", "Ru", "Ru", "Ru", "Ru", "Ru", "Ru", "Ru", "Ru", "Ru", "Ru", "Ru", "Ru", "Ru", "Ru", "Ru", "Ru", "Ru", "Ru", "Ru", "Ru", "Ru", "Ru", "Ru", "Ru", "Ru", "Ru", "Ru", "Ru", "Ru", "Ru", "Ru", "Ru", "Ru", "Ru", "Ru", "Ru", "Ru", "Ru", "Ru", "Ru", "Ru", "Ru", "Ru", "Ru", "Ru", "Ru", "Ru", "Ru", "Ru", "Ru", "Ru", "Ru", "Ru", "Ru", "Ru", "Ru", "Ru", "Ru", "Ru", "Ru", "Ru", "Ru", "Ru", "Ru", "Ru", "Ru", "Ru", "Ru", "Ru", "Ru", "Ru", "Ru", "Ru", "Ru", "Ru", "Ru", "Ru", "Ru", "Ru", "Ru", "Ru", "Ru", "Ru", "Ru", "Ru", "Ru", "Ru", "Ru", "Ru", "Ru", "Ru", "Ru"], "cell": [[10.8148, 0.0, 0.0], [-5.4074, 9.365892, 0.0], [0.0, 0.0, 12.7848]], "positions": [[-0.0, -0.0, -0.0], [0.0, 1.560982, 2.1308], [-0.0, -0.0, 4.2616], [0.0, 1.560982, 6.3924], [-0.0, -0.0, 8.5232], [0.0, 1.560982, 10.654], [-1.35185, 2.341473, -0.0], [-1.35185, 3.902455, 2.1308], [-1.35185, 2.341473, 4.2616], [-1.35185, 3.902455, 6.3924], [-1.35185, 2.341473, 8.5232], [-1.35185, 3.902455, 10.654], [-2.7037, 4.682946, -0.0], [-2.7037, 6.243928, 2.1308], [-2.7037, 4.682946, 4.2616], [-2.7037, 6.243928, 6.3924], [-2.7037, 4.682946, 8.5232], [-2.7037, 6.243928, 10.654], [-4.05555, 7.024419, -0.0], [-4.05555, 8.585401, 2.1308], [-4.05555, 7.024419, 4.2616], [-4.05555, 8.585401, 6.3924], [-4.05555, 7.024419, 8.5232], [-4.05555, 8.585401, 10.654], [2.7037, -0.0, -0.0], [2.7037, 1.560982, 2.1308], [2.7037, -0.0, 4.2616], [2.7037, 1.560982, 6.3924], [2.7037, -0.0, 8.5232], [2.7037, 1.560982, 10.654], [1.35185, 2.341473, -0.0], [1.35185, 3.902455, 2.1308], [1.35185, 2.341473, 4.2616], [1.35185, 3.902455, 6.3924], [1.35185, 2.341473, 8.5232], [1.35185, 3.902455, 10.654], [-0.0, 4.682946, -0.0], [0.0, 6.243928, 2.1308], [-0.0, 4.682946, 4.2616], [0.0, 6.243928, 6.3924], [-0.0, 4.682946, 8.5232], [0.0, 6.243928, 10.654], [-1.35185, 7.024419, -0.0], [-1.35185, 8.585401, 2.1308], [-1.35185, 7.024419, 4.2616], [-1.35185, 8.585401, 6.3924], [-1.35185, 7.024419, 8.5232], [-1.35185, 8.585401, 10.654], [5.4074, -0.0, -0.0], [5.4074, 1.560982, 2.1308], [5.4074, -0.0, 4.2616], [5.4074, 1.560982, 6.3924], [5.4074, -0.0, 8.5232], [5.4074, 1.560982, 10.654], [4.05555, 2.341473, -0.0], [4.05555, 3.902455, 2.1308], [4.05555, 2.341473, 4.2616], [4.05555, 3.902455, 6.3924], [4.05555, 2.341473, 8.5232], [4.05555, 3.902455, 10.654], [2.7037, 4.682946, -0.0], [2.7037, 6.243928, 2.1308], [2.7037, 4.682946, 4.2616], [2.7037, 6.243928, 6.3924], [2.7037, 4.682946, 8.5232], [2.7037, 6.243928, 10.654], [1.35185, 7.024419, -0.0], [1.35185, 8.585401, 2.1308], [1.35185, 7.024419, 4.2616], [1.35185, 8.585401, 6.3924], [1.35185, 7.024419, 8.5232], [1.35185, 8.585401, 10.654], [8.1111, -0.0, -0.0], [8.1111, 1.560982, 2.1308], [8.1111, -0.0, 4.2616], [8.1111, 1.560982, 6.3924], [8.1111, -0.0, 8.5232], [8.1111, 1.560982, 10.654], [6.75925, 2.341473, -0.0], [6.75925, 3.902455, 2.1308], [6.75925, 2.341473, 4.2616], [6.75925, 3.902455, 6.3924], [6.75925, 2.341473, 8.5232], [6.75925, 3.902455, 10.654], [5.4074, 4.682946, -0.0], [5.4074, 6.243928, 2.1308], [5.4074, 4.682946, 4.2616], [5.4074, 6.243928, 6.3924], [5.4074, 4.682946, 8.5232], [5.4074, 6.243928, 10.654], [4.05555, 7.024419, -0.0], [4.05555, 8.585401, 2.1308], [4.05555, 7.024419, 4.2616], [4.05555, 8.585401, 6.3924], [4.05555, 7.024419, 8.5232], [4.05555, 8.585401, 10.654]]}}, {"cell": "grain with one Pt", "site": "in place of one Ru, 12 neighbours at 2.67–2.72 Å and the next at 3.78", "energy_from_the_grain_eV": 0.0, "k_mesh": [5, 5, 5], "energy_eV": -572153.4651523047, "stress_GPa": [[-0.55, -0.0, -0.0], [-0.0, -0.55, -0.0], [-0.0, -0.0, -0.6459]], "total_site_moment_bohr_magnetons": 0.0, "start_made_by": "relaxation in the learned potential PET-OMat", "start_angstrom": {"symbols": ["Pt", "Ru", "Ru", "Ru", "Ru", "Ru", "Ru", "Ru", "Ru", "Ru", "Ru", "Ru", "Ru", "Ru", "Ru", "Ru", "Ru", "Ru", "Ru", "Ru", "Ru", "Ru", "Ru", "Ru", "Ru", "Ru", "Ru", "Ru", "Ru", "Ru", "Ru", "Ru", "Ru", "Ru", "Ru", "Ru", "Ru", "Ru", "Ru", "Ru", "Ru", "Ru", "Ru", "Ru", "Ru", "Ru", "Ru", "Ru", "Ru", "Ru", "Ru", "Ru", "Ru", "Ru", "Ru", "Ru", "Ru", "Ru", "Ru", "Ru", "Ru", "Ru", "Ru", "Ru", "Ru", "Ru", "Ru", "Ru", "Ru", "Ru", "Ru", "Ru", "Ru", "Ru", "Ru", "Ru", "Ru", "Ru", "Ru", "Ru", "Ru", "Ru", "Ru", "Ru", "Ru", "Ru", "Ru", "Ru", "Ru", "Ru", "Ru", "Ru", "Ru", "Ru", "Ru", "Ru"], "cell": [[10.8148, 0.0, 0.0], [-5.4074, 9.365892, 0.0], [0.0, 0.0, 12.7848]], "positions": [[0.000944, 0.003896, 0.004883], [0.000944, 1.577833, 2.162289], [0.000944, 0.003896, 4.270713], [0.000944, 1.565822, 6.397283], [0.000944, 0.003896, 8.523853], [0.000944, 1.577833, 10.632277], [-1.35956, 2.363972, 0.004883], [-1.352013, 3.908777, 2.138933], [-1.351695, 2.347661, 4.267533], [-1.350736, 3.906846, 6.397283], [-1.351695, 2.347661, 8.527034], [-1.352013, 3.908777, 10.655633], [-2.700557, 4.688112, 0.004883], [-2.701208, 6.245653, 2.138933], [-2.702742, 4.686851, 4.268101], [-2.702243, 6.247724, 6.397283], [-2.702742, 4.686851, 8.526466], [-2.701208, 6.245653, 10.655633], [-4.042823, 7.011519, 0.004883], [-4.043387, 8.58282, 2.162289], [-4.053016, 7.026487, 4.267533], [-4.053789, 8.588826, 6.397283], [-4.053016, 7.026487, 8.527034], [-4.043387, 8.58282, 10.632277], [2.725081, 0.00209, 0.004883], [2.705632, 1.565449, 2.13581], [2.707023, 0.003434, 4.267533], [2.704854, 1.565, 6.397283], [2.707023, 0.003434, 8.527034], [2.705632, 1.565449, 10.658757], [1.361448, 2.363972, 0.004883], [1.353901, 3.908777, 2.138933], [1.353583, 2.347661, 4.267533], [1.352624, 3.906846, 6.397283], [1.353583, 2.347661, 8.527034], [1.353901, 3.908777, 10.655633], [0.000944, 4.686451, 0.004883], [0.000944, 6.247824, 2.135465], [0.000944, 4.68849, 4.266281], [0.000944, 6.247824, 6.397283], [0.000944, 4.68849, 8.528285], [0.000944, 6.247824, 10.659101], [-1.351245, 7.028511, 0.004883], [-1.348252, 8.589043, 2.138933], [-1.349479, 7.027491, 4.266281], [-1.350563, 8.588903, 6.397283], [-1.349479, 7.027491, 8.528285], [-1.348252, 8.589043, 10.655633], [5.408344, 0.001358, 0.004883], [5.408344, 1.565576, 2.13805], [5.408344, 0.00388, 4.268101], [5.408344, 1.565462, 6.397283], [5.408344, 0.00388, 8.526466], [5.408344, 1.565576, 10.656516], [4.057152, 2.345749, 0.004883], [4.057098, 3.906003, 2.13805], [4.055557, 2.344828, 4.266845], [4.056999, 3.90606, 6.397283], [4.055557, 2.344828, 8.527721], [4.057098, 3.906003, 10.656516], [2.702446, 4.688112, 0.004883], [2.703097, 6.245653, 2.138933], [2.70463, 4.686851, 4.268101], [2.704131, 6.247724, 6.397283], [2.70463, 4.686851, 8.526466], [2.703097, 6.245653, 10.655633], [1.353133, 7.028511, 0.004883], [1.35014, 8.589043, 2.138933], [1.351367, 7.027491, 4.266281], [1.352451, 8.588903, 6.397283], [1.351367, 7.027491, 8.528285], [1.35014, 8.589043, 10.655633], [8.091607, 0.00209, 0.004883], [8.111057, 1.565449, 2.13581], [8.109666, 0.003434, 4.267533], [8.111834, 1.565, 6.397283], [8.109666, 0.003434, 8.527034], [8.111057, 1.565449, 10.658757], [6.759536, 2.345749, 0.004883], [6.75959, 3.906003, 2.13805], [6.761131, 2.344828, 4.266845], [6.759689, 3.90606, 6.397283], [6.761131, 2.344828, 8.527721], [6.75959, 3.906003, 10.656516], [5.408344, 4.686083, 0.004883], [5.408344, 6.246684, 2.13581], [5.408344, 4.687924, 4.266845], [5.408344, 6.247582, 6.397283], [5.408344, 4.687924, 8.527721], [5.408344, 6.246684, 10.658757], [4.044711, 7.011519, 0.004883], [4.045275, 8.58282, 2.162289], [4.054904, 7.026487, 4.267533], [4.055677, 8.588826, 6.397283], [4.054904, 7.026487, 8.527034], [4.045275, 8.58282, 10.632277]]}, "relaxed_by_dft_angstrom": {"symbols": ["Pt", "Ru", "Ru", "Ru", "Ru", "Ru", "Ru", "Ru", "Ru", "Ru", "Ru", "Ru", "Ru", "Ru", "Ru", "Ru", "Ru", "Ru", "Ru", "Ru", "Ru", "Ru", "Ru", "Ru", "Ru", "Ru", "Ru", "Ru", "Ru", "Ru", "Ru", "Ru", "Ru", "Ru", "Ru", "Ru", "Ru", "Ru", "Ru", "Ru", "Ru", "Ru", "Ru", "Ru", "Ru", "Ru", "Ru", "Ru", "Ru", "Ru", "Ru", "Ru", "Ru", "Ru", "Ru", "Ru", "Ru", "Ru", "Ru", "Ru", "Ru", "Ru", "Ru", "Ru", "Ru", "Ru", "Ru", "Ru", "Ru", "Ru", "Ru", "Ru", "Ru", "Ru", "Ru", "Ru", "Ru", "Ru", "Ru", "Ru", "Ru", "Ru", "Ru", "Ru", "Ru", "Ru", "Ru", "Ru", "Ru", "Ru", "Ru", "Ru", "Ru", "Ru", "Ru", "Ru"], "cell": [[10.8148, 0.0, 0.0], [-5.4074, 9.365892, 0.0], [0.0, 0.0, 12.7848]], "positions": [[0.000944, 0.003896, 0.004883], [0.000944, 1.577574, 2.163107], [0.000944, 0.003896, 4.273717], [0.000944, 1.565952, 6.397283], [0.000944, 0.003896, 8.520849], [0.000944, 1.577574, 10.631459], [-1.356599, 2.361263, 0.004883], [-1.352896, 3.908422, 2.137947], [-1.351013, 2.348237, 4.267063], [-1.351038, 3.906159, 6.397283], [-1.351013, 2.348237, 8.527503], [-1.352896, 3.908422, 10.65662], [-2.701881, 4.687348, 0.004883], [-2.701958, 6.245066, 2.137947], [-2.703059, 4.686667, 4.267093], [-2.702988, 6.247806, 6.397283], [-2.703059, 4.686667, 8.527473], [-2.701958, 6.245066, 10.65662], [-4.043688, 7.015438, 0.004883], [-4.043612, 8.58295, 2.163107], [-4.052176, 7.026789, 4.267063], [-4.053676, 8.58876, 6.397283], [-4.052176, 7.026789, 8.527503], [-4.043612, 8.58295, 10.631459], [2.721255, 0.00088, 0.004883], [2.706398, 1.565891, 2.136346], [2.70718, 0.002555, 4.267063], [2.705553, 1.565403, 6.397283], [2.70718, 0.002555, 8.527503], [2.706398, 1.565891, 10.65822], [1.358487, 2.361263, 0.004883], [1.354784, 3.908422, 2.137947], [1.352901, 2.348237, 4.267063], [1.352926, 3.906159, 6.397283], [1.352901, 2.348237, 8.527503], [1.354784, 3.908422, 10.65662], [0.000944, 4.686863, 0.004883], [0.000944, 6.247824, 2.13664], [0.000944, 4.687202, 4.265553], [0.000944, 6.247824, 6.397283], [0.000944, 4.687202, 8.529013], [0.000944, 6.247824, 10.657927], [-1.350888, 7.028305, 0.004883], [-1.348118, 8.589986, 2.137947], [-1.350594, 7.028135, 4.265553], [-1.351006, 8.589508, 6.397283], [-1.350594, 7.028135, 8.529013], [-1.348118, 8.589986, 10.65662], [5.408344, 0.002886, 0.004883], [5.408344, 1.564981, 2.137226], [5.408344, 0.004246, 4.267093], [5.408344, 1.565408, 6.397283], [5.408344, 0.004246, 8.527473], [5.408344, 1.564981, 10.65734], [4.05728, 2.345823, 0.004883], [4.056583, 3.9063, 2.137226], [4.05555, 2.344825, 4.266267], [4.056952, 3.906087, 6.397283], [4.05555, 2.344825, 8.528299], [4.056583, 3.9063, 10.65734], [2.703769, 4.687348, 0.004883], [2.703846, 6.245066, 2.137947], [2.704947, 4.686667, 4.267093], [2.704877, 6.247806, 6.397283], [2.704947, 4.686667, 8.527473], [2.703846, 6.245066, 10.65662], [1.352776, 7.028305, 0.004883], [1.350006, 8.589986, 2.137947], [1.352482, 7.028135, 4.265553], [1.352894, 8.589508, 6.397283], [1.352482, 7.028135, 8.529013], [1.350006, 8.589986, 10.65662], [8.095433, 0.00088, 0.004883], [8.11029, 1.565891, 2.136346], [8.109508, 0.002555, 4.267063], [8.111135, 1.565403, 6.397283], [8.109508, 0.002555, 8.527503], [8.11029, 1.565891, 10.65822], [6.759408, 2.345823, 0.004883], [6.760106, 3.9063, 2.137226], [6.761138, 2.344825, 4.266267], [6.759736, 3.906087, 6.397283], [6.761138, 2.344825, 8.528299], [6.760106, 3.9063, 10.65734], [5.408344, 4.685935, 0.004883], [5.408344, 6.245799, 2.136346], [5.408344, 4.687932, 4.266267], [5.408344, 6.246775, 6.397283], [5.408344, 4.687932, 8.528299], [5.408344, 6.245799, 10.65822], [4.045576, 7.015438, 0.004883], [4.0455, 8.58295, 2.163107], [4.054064, 7.026789, 4.267063], [4.055564, 8.58876, 6.397283], [4.054064, 7.026789, 8.527503], [4.0455, 8.58295, 10.631459]]}}, {"cell": "close-packed stack, pure, with no fault", "k_mesh": [17, 17, 6], "energy_eV": -141376.86864928063, "stress_GPa": [[-0.0061, -0.0, -0.0], [-0.0, -0.0061, 0.0], [-0.0, 0.0, -0.0593]], "total_site_moment_bohr_magnetons": 0.0, "start_made_by": "the ideal lattice", "start_angstrom": {"symbols": ["Ru", "Ru", "Ru", "Ru", "Ru", "Ru", "Ru", "Ru", "Ru", "Ru", "Ru", "Ru", "Ru", "Ru", "Ru", "Ru", "Ru", "Ru", "Ru", "Ru", "Ru", "Ru", "Ru", "Ru"], "cell": [[5.408, 0.0, 0.0], [2.704, 4.683465, 0.0], [0.0, 0.0, 12.786]], "positions": [[0.0, 0.0, 0.0], [6.76, 3.902888, 2.131], [1.352, 2.341733, 0.0], [5.408, 1.561155, 2.131], [2.704, 0.0, 0.0], [4.056, 3.902888, 2.131], [4.056, 2.341733, 0.0], [2.704, 1.561155, 2.131], [0.0, 0.0, 4.262], [6.76, 3.902888, 6.393], [1.352, 2.341733, 4.262], [5.408, 1.561155, 6.393], [2.704, 0.0, 4.262], [4.056, 3.902888, 6.393], [4.056, 2.341733, 4.262], [2.704, 1.561155, 6.393], [0.0, 0.0, 8.524], [6.76, 3.902888, 10.655], [1.352, 2.341733, 8.524], [5.408, 1.561155, 10.655], [2.704, 0.0, 8.524], [4.056, 3.902888, 10.655], [4.056, 2.341733, 8.524], [2.704, 1.561155, 10.655]]}, "relaxed_by_dft_angstrom": {"symbols": ["Ru", "Ru", "Ru", "Ru", "Ru", "Ru", "Ru", "Ru", "Ru", "Ru", "Ru", "Ru", "Ru", "Ru", "Ru", "Ru", "Ru", "Ru", "Ru", "Ru", "Ru", "Ru", "Ru", "Ru"], "cell": [[5.408, 0.0, 0.0], [2.704, 4.683465, 0.0], [0.0, 0.0, 12.786]], "positions": [[-0.0, 0.0, -0.0], [6.76, 3.902888, 2.131], [1.352, 2.341733, -0.0], [5.408, 1.561155, 2.131], [2.704, 0.0, -0.0], [4.056, 3.902888, 2.131], [4.056, 2.341733, -0.0], [2.704, 1.561155, 2.131], [-0.0, 0.0, 4.262], [6.76, 3.902888, 6.393], [1.352, 2.341733, 4.262], [5.408, 1.561155, 6.393], [2.704, 0.0, 4.262], [4.056, 3.902888, 6.393], [4.056, 2.341733, 4.262], [2.704, 1.561155, 6.393], [-0.0, 0.0, 8.524], [6.76, 3.902888, 10.655], [1.352, 2.341733, 8.524], [5.408, 1.561155, 10.655], [2.704, 0.0, 8.524], [4.056, 3.902888, 10.655], [4.056, 2.341733, 8.524], [2.704, 1.561155, 10.655]]}}, {"cell": "close-packed stack, pure, with a fault", "k_mesh": [17, 17, 6], "energy_eV": -141375.7587891387, "stress_GPa": [[0.8181, -0.0008, 0.0001], [-0.0008, 0.8171, -0.0001], [0.0001, -0.0001, -4.6224]], "total_site_moment_bohr_magnetons": 0.0, "start_made_by": "the ideal lattice", "start_angstrom": {"symbols": ["Ru", "Ru", "Ru", "Ru", "Ru", "Ru", "Ru", "Ru", "Ru", "Ru", "Ru", "Ru", "Ru", "Ru", "Ru", "Ru", "Ru", "Ru", "Ru", "Ru", "Ru", "Ru", "Ru", "Ru"], "cell": [[5.408, 0.0, 0.0], [2.704, 4.683465, 0.0], [-1.352, 0.780578, 12.786]], "positions": [[0.0, 0.0, 0.0], [6.76, 3.902888, 2.131], [1.352, 2.341733, 0.0], [5.408, 1.561155, 2.131], [2.704, 0.0, 0.0], [4.056, 3.902888, 2.131], [4.056, 2.341733, 0.0], [2.704, 1.561155, 2.131], [2.704, 4.683465, 4.262], [1.352, 3.902888, 6.393], [1.352, 2.341733, 4.262], [0.0, 1.561155, 6.393], [5.408, 4.683465, 4.262], [4.056, 3.902888, 6.393], [4.056, 2.341733, 4.262], [2.704, 1.561155, 6.393], [2.704, 4.683465, 8.524], [1.352, 3.902888, 10.655], [1.352, 2.341733, 8.524], [0.0, 1.561155, 10.655], [5.408, 4.683465, 8.524], [4.056, 3.902888, 10.655], [4.056, 2.341733, 8.524], [2.704, 1.561155, 10.655]]}, "relaxed_by_dft_angstrom": {"symbols": ["Ru", "Ru", "Ru", "Ru", "Ru", "Ru", "Ru", "Ru", "Ru", "Ru", "Ru", "Ru", "Ru", "Ru", "Ru", "Ru", "Ru", "Ru", "Ru", "Ru", "Ru", "Ru", "Ru", "Ru"], "cell": [[5.408, 0.0, 0.0], [2.704, 4.683465, 0.0], [-1.352, 0.780578, 12.786]], "positions": [[3.4e-05, -2e-05, 0.042559], [6.760016, 3.902878, 2.158645], [1.352034, 2.341713, 0.042559], [5.408016, 1.561146, 2.158645], [2.704034, -2e-05, 0.042559], [4.056016, 3.902878, 2.158645], [4.056034, 2.341713, 0.042559], [2.704016, 1.561146, 2.158645], [2.704011, 4.683459, 4.260442], [1.351989, 3.902894, 6.394558], [1.352011, 2.341726, 4.260442], [-1.1e-05, 1.561162, 6.394558], [5.408011, 4.683459, 4.260442], [4.055989, 3.902894, 6.394558], [4.056011, 2.341726, 4.260442], [2.703989, 1.561162, 6.394558], [2.703984, 4.683475, 8.496355], [1.351966, 3.902908, 10.612441], [1.351984, 2.341742, 8.496355], [-3.4e-05, 1.561175, 10.612441], [5.407984, 4.683475, 8.496355], [4.055966, 3.902908, 10.612441], [4.055984, 2.341742, 8.496355], [2.703966, 1.561175, 10.612441]]}}, {"cell": "close-packed stack, one Pt, with no fault", "k_mesh": [17, 17, 6], "energy_eV": -148022.8811610742, "stress_GPa": [[0.0624, 0.0, 0.0], [0.0, 0.0624, 0.0], [0.0, 0.0, -0.6141]], "total_site_moment_bohr_magnetons": 0.0, "start_made_by": "the ideal lattice", "start_angstrom": {"symbols": ["Pt", "Ru", "Ru", "Ru", "Ru", "Ru", "Ru", "Ru", "Ru", "Ru", "Ru", "Ru", "Ru", "Ru", "Ru", "Ru", "Ru", "Ru", "Ru", "Ru", "Ru", "Ru", "Ru", "Ru"], "cell": [[5.416, 0.0, 0.0], [2.708, 4.690394, 0.0], [0.0, 0.0, 12.807]], "positions": [[0.0, 0.0, 0.0], [6.77, 3.908661, 2.1345], [1.354, 2.345197, 0.0], [5.416, 1.563465, 2.1345], [2.708, 0.0, 0.0], [4.062, 3.908661, 2.1345], [4.062, 2.345197, 0.0], [2.708, 1.563465, 2.1345], [0.0, 0.0, 4.269], [6.77, 3.908661, 6.4035], [1.354, 2.345197, 4.269], [5.416, 1.563465, 6.4035], [2.708, 0.0, 4.269], [4.062, 3.908661, 6.4035], [4.062, 2.345197, 4.269], [2.708, 1.563465, 6.4035], [0.0, 0.0, 8.538], [6.77, 3.908661, 10.6725], [1.354, 2.345197, 8.538], [5.416, 1.563465, 10.6725], [2.708, 0.0, 8.538], [4.062, 3.908661, 10.6725], [4.062, 2.345197, 8.538], [2.708, 1.563465, 10.6725]]}, "relaxed_by_dft_angstrom": {"symbols": ["Pt", "Ru", "Ru", "Ru", "Ru", "Ru", "Ru", "Ru", "Ru", "Ru", "Ru", "Ru", "Ru", "Ru", "Ru", "Ru", "Ru", "Ru", "Ru", "Ru", "Ru", "Ru", "Ru", "Ru"], "cell": [[5.416, 0.0, 0.0], [2.708, 4.690394, 0.0], [0.0, 0.0, 12.807]], "positions": [[-0.0, -0.0, 0.0], [6.763946, 3.905166, 2.16928], [1.348812, 2.348192, 0.0], [5.416, 1.570455, 2.16928], [2.708, -0.005991, -0.0], [4.068054, 3.905166, 2.16928], [4.067188, 2.348192, 0.0], [2.708, 1.563465, 2.138098], [-0.0, -0.0, 4.279096], [6.768258, 3.907656, 6.4035], [1.353419, 2.345532, 4.269614], [5.416, 1.565477, 6.4035], [2.708, -0.000671, 4.269614], [4.063742, 3.907656, 6.4035], [4.062581, 2.345532, 4.269614], [2.708, 1.563465, 6.4035], [-0.0, -0.0, 8.527904], [6.763946, 3.905166, 10.63772], [1.353419, 2.345532, 8.537386], [5.416, 1.570455, 10.63772], [2.708, -0.000671, 8.537386], [4.068054, 3.905166, 10.63772], [4.062581, 2.345532, 8.537386], [2.708, 1.563465, 10.668902]]}}, {"cell": "close-packed stack, one Pt in layer 1 from a fault", "k_mesh": [17, 17, 6], "energy_eV": -148022.10647821886, "stress_GPa": [[0.9106, 0.0133, 0.0245], [0.0133, 0.9259, -0.0142], [0.0245, -0.0142, -4.7696]], "total_site_moment_bohr_magnetons": 0.0, "start_made_by": "the ideal lattice", "start_angstrom": {"symbols": ["Pt", "Ru", "Ru", "Ru", "Ru", "Ru", "Ru", "Ru", "Ru", "Ru", "Ru", "Ru", "Ru", "Ru", "Ru", "Ru", "Ru", "Ru", "Ru", "Ru", "Ru", "Ru", "Ru", "Ru"], "cell": [[5.416, 0.0, 0.0], [2.708, 4.690394, 0.0], [-1.354, 0.781732, 12.807]], "positions": [[0.0, 0.0, 0.0], [6.77, 3.908661, 2.1345], [1.354, 2.345197, 0.0], [5.416, 1.563465, 2.1345], [2.708, 0.0, 0.0], [4.062, 3.908661, 2.1345], [4.062, 2.345197, 0.0], [2.708, 1.563465, 2.1345], [2.708, 4.690394, 4.269], [1.354, 3.908661, 6.4035], [1.354, 2.345197, 4.269], [0.0, 1.563465, 6.4035], [5.416, 4.690394, 4.269], [4.062, 3.908661, 6.4035], [4.062, 2.345197, 4.269], [2.708, 1.563465, 6.4035], [2.708, 4.690394, 8.538], [1.354, 3.908661, 10.6725], [1.354, 2.345197, 8.538], [-0.0, 1.563465, 10.6725], [5.416, 4.690394, 8.538], [4.062, 3.908661, 10.6725], [4.062, 2.345197, 8.538], [2.708, 1.563465, 10.6725]]}, "relaxed_by_dft_angstrom": {"symbols": ["Pt", "Ru", "Ru", "Ru", "Ru", "Ru", "Ru", "Ru", "Ru", "Ru", "Ru", "Ru", "Ru", "Ru", "Ru", "Ru", "Ru", "Ru", "Ru", "Ru", "Ru", "Ru", "Ru", "Ru"], "cell": [[5.416, 0.0, 0.0], [2.708, 4.690394, 0.0], [-1.354, 0.781732, 12.807]], "positions": [[-3.4e-05, 2e-05, 0.015015], [6.765071, 3.906649, 2.189549], [1.345168, 2.350296, 0.040032], [5.415279, 1.56874, 2.189549], [2.707123, -0.01023, 0.038895], [4.066269, 3.906197, 2.191481], [4.070421, 2.351072, 0.038895], [2.708224, 1.563336, 2.165371], [2.708602, 4.690046, 4.273011], [1.353421, 3.909054, 6.402077], [1.352497, 2.346065, 4.278308], [-0.00063, 1.56377, 6.402077], [5.415275, 4.688159, 4.274658], [4.06253, 3.908356, 6.410364], [4.063574, 2.346942, 4.274658], [2.708868, 1.562963, 6.390839], [2.70758, 4.690636, 8.503696], [1.352655, 3.877434, 10.609547], [1.354227, 2.345066, 8.512729], [0.026371, 1.580243, 10.609547], [5.416862, 4.690797, 8.509248], [4.064662, 3.907124, 10.635785], [4.062082, 2.344248, 8.509248], [2.681902, 1.578532, 10.605422]]}}, {"cell": "close-packed stack, one Pt in layer 2 from a fault", "k_mesh": [17, 17, 6], "energy_eV": -148021.8273166555, "stress_GPa": [[0.9397, 0.0232, 0.0078], [0.0232, 0.9665, -0.0045], [0.0078, -0.0045, -5.1164]], "total_site_moment_bohr_magnetons": 0.0, "start_made_by": "the ideal lattice", "start_angstrom": {"symbols": ["Ru", "Pt", "Ru", "Ru", "Ru", "Ru", "Ru", "Ru", "Ru", "Ru", "Ru", "Ru", "Ru", "Ru", "Ru", "Ru", "Ru", "Ru", "Ru", "Ru", "Ru", "Ru", "Ru", "Ru"], "cell": [[5.416, 0.0, 0.0], [2.708, 4.690394, 0.0], [-1.354, 0.781732, 12.807]], "positions": [[0.0, 0.0, 0.0], [6.77, 3.908661, 2.1345], [1.354, 2.345197, 0.0], [5.416, 1.563465, 2.1345], [2.708, 0.0, 0.0], [4.062, 3.908661, 2.1345], [4.062, 2.345197, 0.0], [2.708, 1.563465, 2.1345], [2.708, 4.690394, 4.269], [1.354, 3.908661, 6.4035], [1.354, 2.345197, 4.269], [0.0, 1.563465, 6.4035], [5.416, 4.690394, 4.269], [4.062, 3.908661, 6.4035], [4.062, 2.345197, 4.269], [2.708, 1.563465, 6.4035], [2.708, 4.690394, 8.538], [1.354, 3.908661, 10.6725], [1.354, 2.345197, 8.538], [-0.0, 1.563465, 10.6725], [5.416, 4.690394, 8.538], [4.062, 3.908661, 10.6725], [4.062, 2.345197, 8.538], [2.708, 1.563465, 10.6725]]}, "relaxed_by_dft_angstrom": {"symbols": ["Ru", "Pt", "Ru", "Ru", "Ru", "Ru", "Ru", "Ru", "Ru", "Ru", "Ru", "Ru", "Ru", "Ru", "Ru", "Ru", "Ru", "Ru", "Ru", "Ru", "Ru", "Ru", "Ru", "Ru"], "cell": [[5.416, 0.0, 0.0], [2.708, 4.690394, 0.0], [-1.354, 0.781732, 12.807]], "positions": [[0.039583, 0.023125, -0.00441], [6.769254, 3.909092, 2.148005], [1.353764, 2.299355, -0.00441], [5.421406, 1.560344, 2.166109], [2.665995, 0.024252, -0.003532], [4.062465, 3.915352, 2.16433], [4.06246, 2.344932, 0.045777], [2.702439, 1.559717, 2.16433], [2.714231, 4.693635, 4.304215], [1.353596, 3.908895, 6.40581], [1.354309, 2.33818, 4.304215], [0.000316, 1.563282, 6.410497], [5.41082, 4.693385, 4.310423], [4.062472, 3.909403, 6.403999], [4.062412, 2.344959, 4.278355], [2.707594, 1.562685, 6.403999], [2.709296, 4.687497, 8.504136], [1.342288, 3.915423, 10.629269], [1.357157, 2.345523, 8.504136], [0.001039, 1.562865, 10.657098], [5.415098, 4.690915, 8.513411], [4.073342, 3.916151, 10.633695], [4.05948, 2.346652, 8.496847], [2.707185, 1.549897, 10.633695]]}}, {"cell": "close-packed stack, one Pt in layer 3 from a fault", "k_mesh": [17, 17, 6], "energy_eV": -148021.74613613434, "stress_GPa": [[0.8954, 0.0032, 0.0029], [0.0032, 0.8991, -0.0017], [0.0029, -0.0017, -5.3229]], "total_site_moment_bohr_magnetons": 0.0, "start_made_by": "the ideal lattice", "start_angstrom": {"symbols": ["Ru", "Ru", "Ru", "Ru", "Ru", "Ru", "Ru", "Ru", "Pt", "Ru", "Ru", "Ru", "Ru", "Ru", "Ru", "Ru", "Ru", "Ru", "Ru", "Ru", "Ru", "Ru", "Ru", "Ru"], "cell": [[5.416, 0.0, 0.0], [2.708, 4.690394, 0.0], [-1.354, 0.781732, 12.807]], "positions": [[0.0, 0.0, 0.0], [6.77, 3.908661, 2.1345], [1.354, 2.345197, 0.0], [5.416, 1.563465, 2.1345], [2.708, 0.0, 0.0], [4.062, 3.908661, 2.1345], [4.062, 2.345197, 0.0], [2.708, 1.563465, 2.1345], [2.708, 4.690394, 4.269], [1.354, 3.908661, 6.4035], [1.354, 2.345197, 4.269], [0.0, 1.563465, 6.4035], [5.416, 4.690394, 4.269], [4.062, 3.908661, 6.4035], [4.062, 2.345197, 4.269], [2.708, 1.563465, 6.4035], [2.708, 4.690394, 8.538], [1.354, 3.908661, 10.6725], [1.354, 2.345197, 8.538], [-0.0, 1.563465, 10.6725], [5.416, 4.690394, 8.538], [4.062, 3.908661, 10.6725], [4.062, 2.345197, 8.538], [2.708, 1.563465, 10.6725]]}, "relaxed_by_dft_angstrom": {"symbols": ["Ru", "Ru", "Ru", "Ru", "Ru", "Ru", "Ru", "Ru", "Pt", "Ru", "Ru", "Ru", "Ru", "Ru", "Ru", "Ru", "Ru", "Ru", "Ru", "Ru", "Ru", "Ru", "Ru", "Ru"], "cell": [[5.416, 0.0, 0.0], [2.708, 4.690394, 0.0], [-1.354, 0.781732, 12.807]], "positions": [[0.001963, -0.001133, 0.029088], [6.767852, 3.908214, 2.130522], [1.345753, 2.349958, 0.042293], [5.415313, 1.565549, 2.130522], [2.705826, -0.010842, 0.040302], [4.063944, 3.907539, 2.130157], [4.070303, 2.3525, 0.040302], [2.708419, 1.563223, 2.160934], [2.708436, 4.690142, 4.279633], [1.34721, 3.905442, 6.437473], [1.348336, 2.348467, 4.26692], [-0.000607, 1.570954, 6.437473], [5.41582, 4.68373, 4.266462], [4.068942, 3.904653, 6.438925], [4.067681, 2.348685, 4.266462], [2.70871, 1.563055, 6.407944], [2.707695, 4.69057, 8.519457], [1.350966, 3.898889, 10.627357], [1.354725, 2.344778, 8.510111], [0.006946, 1.570978, 10.627357], [5.416123, 4.69121, 8.51219], [4.064681, 3.907113, 10.634153], [4.061354, 2.344682, 8.51219], [2.701606, 1.567156, 10.621775]]}}], "run_times": ["r²SCAN lattice constants in the DFT code (2 atoms): 54 s on 16 vCPUs (Intel Xeon).", "r²SCAN equation of state in the DFT code (2 atoms): 19 s on 16 vCPUs (AMD EPYC).", "vibrations with the learned potential PET-OMat (96 atoms): 56 s on 16 vCPUs (AMD EPYC).", "search for sites, and vibrations, with the learned potential PET-OMat (96 atoms): 71 s on 16 vCPUs (AMD EPYC).", "r²SCAN relaxation, 4 runs (24 to 96 atoms): 39 to 254 s each on 16 vCPUs (AMD EPYC, Intel Xeon).", "r²SCAN relaxation, 4 runs (24 atoms): 171 to 469 s each on 60 vCPUs (AMD EPYC).", "search for states of lower symmetry with the learned potential PET-OMat (24 atoms): 16 s on 16 vCPUs (Intel Xeon)."]}